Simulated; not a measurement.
{"formula": "MnPd4Ag", "space_group": "C2/m", "property": "altermagnetism and spin splitting", "method": {"name": "r²SCAN", "program": "dft", "known_error": "Its classing of a given order agreed with a second analysis for all 137 antiferromagnets in our tests, so it is as sure as the calculated order and structure."}, "notes": ["These values belong to the calculated collinear order, which may well not be the real one, and another order would have others.", "The remaining notes are on the crystal's structure and ground state.", "r²SCAN can give a metal moments that are too large, or that the real one lacks, and can choose the wrong order."], "caution": "The crystal's structure or ground state is in some doubt; see the notes after the results.", "values": {"is_altermagnet": false, "largest_spin_moment_within_a_sphere_μB": 4.25}, "structure": {"cell": {"a": 9.502, "b": 5.671, "c": 6.979, "beta": 102.7}, "sites": [["Mn", "4i", 0.1293, 0, 0.3281], ["Pd", "4g", 0, 0.2459, 0], ["Pd", "4i", 0.2501, 0, 0.0045], ["Pd", "8j", 0.1189, 0.2458, 0.6649], ["Ag", "4i", 0.3695, 0, 0.6673]], "relaxed_in": "r²SCAN", "starting_structure": "a calculated one from the Alexandria database"}, "ground_state": {"method": "r²SCAN", "program": "dft", "energy_above_hull_meV_per_atom": 40, "magnetic_order": "antiferromagnetic", "kind_of_order_is_decided_in_this_method": false}, "notes_on_the_results": {"notes": ["In the calculated order, spins are opposed in all of the Mn–Mn pairs at 3.79 Å and in half at 4.08 Å. The real crystal's pattern can be another.", "It isn't an altermagnet, since a translation takes one spin's atoms to the other's, which makes the two spins' bands the same at every k-point. None of the orders that were searched is one.", "The remaining notes are on the crystal's structure and ground state.", "The magnetic order is undecided, since the lowest states are too close to rank with confidence."]}}